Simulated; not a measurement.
{"formula": "Cs2BO3", "space_group": "P6_3/mmc", "property": "magnetic ground state among collinear orders", "method": {"name": "r²SCAN", "program": "dft", "known_error": "On insulators without a U in our tests, it told rightly whether a magnet has a net moment or is an antiferromagnet in 124 of 135, missed measured ordered moments by 0.4 μB on average, and gave an order to 9 of 22 that really have none. Its competing phases and elements may have used any of our builds. Put on one zero, their energies agreed within 0.13 meV per atom in nine of ten, but about one magnetic run in fifty ended in another state."}, "notes": ["The moments are spins alone, and a site's is that within a sphere whose radius is about 0.4 of its atom's shortest bond."], "caution": "Some of these results are doubtful; see the notes after them.", "values": {"magnetic_order": "ferromagnetic", "kind_of_order_is_decided_in_this_method": false, "net_moment_μB_per_formula_unit": 1.0, "magnetisation_T": 0.086, "site_moments_μB": {"O": 0.22}, "list_of_orders": [{"order": "spins opposed in none of the O–O pairs at 4.09 Å and all at 4.46 Å", "energy_meV_per_magnetic_atom": 0.0}, {"order": "spins opposed in none of the O–O pairs at 4.09 Å and half at 4.46 Å", "energy_meV_per_magnetic_atom": 0.0}, {"order": "parallel spins", "energy_meV_per_magnetic_atom": 0}, {"order": "spins opposed in 2/3 of the O–O pairs at 4.09 Å and 1/3 at 4.46 Å", "energy_meV_per_magnetic_atom": 0.2}]}, "structure": {"cell": {"a": 6.447, "c": 7.572}, "sites": [["Cs", "2a", 0, 0, 0], ["Cs", "2c", "1/3", "2/3", 0.25], ["B", "2d", "1/3", "2/3", 0.75], ["O", "6h", 0.7885, 0.577, 0.25]], "relaxed_in": "r²SCAN", "starting_structure": "a calculated one from the Alexandria database"}, "ground_state": {"method": "r²SCAN", "program": "dft", "energy_above_hull_meV_per_atom": 55}, "notes_on_the_results": {"notes": ["By their coarse meshes of k-points, the list's energies can be several meV off.", "The magnetic order is undecided, since the lowest states are too close to rank with confidence. One of them has opposed spins and no net moment, and the values are for another.", "This is the lowest state found from 14 collinear starts. The list's distances and energies, per O, are from rougher runs with fewer k-points, on the structure relaxed from parallel spins. With the full k-points, and relaxed only where that promised a gain, the best other state lies within 0.1 meV per O of it. The gap depends on the order: in r²SCAN and on the same k-points, another state, with opposed spins and no net moment, has a gap that is 0.08 eV wider. The list leaves out further states, from +0.3 up.", "Where a spin is spread over several atoms, as here, the gap in r²SCAN was typically about half of HSE06's in our tests."]}}